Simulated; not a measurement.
{"material": "amorphous SiO₂/largely crystalline HfO₂ with an oxide layer of 50% Ti and 50% U", "family": "dipole layers between amorphous silica and largely crystalline hafnia", "design": {"dopant": "U", "codopant": "Ti", "share": 50}, "added_cations_1e14_per_cm2": {"Ti": 3.63, "U": 3.63}, "method": "Learned potentials made this structure. NEP89 quenched the two films, and PET-MAD relaxed them, and then, with every mass set to 25 u, melted the middle of the stack at 5000 K, held it at 3200 K for 4.5 ps, cooled it to 1400 K in 9 ps and then to 100 K, and relaxed it. r²SCAN at 500 eV (PAW, Γ point, dipole correction) then relaxed it for up to 12 steps, towards 0.12 eV/Å. Atoms tagged 0 stayed where the potentials put them, and those tagged 2 moved as one body. The undoped stacks' and crystalline oxides' values were calculated beforehand in the DFT code, with the same PAW files. A threshold shift is the vacuum step of a blank, which is the same stack with a layer of HfO₂, less this stack's.", "check_against_measurements": "This method missed its check: for six elements, differences between mean shifts were 0.32 V off, where 0.25 was allowed and predicting no change gives 0.44. That supports a large change's direction, and not its size. The other quantities are unchecked. Measured with Ti alone, in other stacks: about +0.25 V for 1 nm of its oxide (Maeng et al., Applied Physics Letters 96, 082905, 2010). No measured shift was compared for U.", "limits": "There is no silicon channel, gate metal or fixed charge, and the layer was put at the interface by hand. The potentials have no explicit long-range electrostatics. PET-MAD's energies favour large dipoles more than r²SCAN's do, so it probably exaggerates differences between layers. The slab's free faces can set its gap. The melt's height is fixed by an assumed volume for each oxide, which the added thickness mostly repeats.", "note": "This is one small glass. Its step scatters from glass to glass by 0.6 to 1.2 V, depending on the layer, so only the mean of many is a prediction. A state's shares are as the DFT code divides it among the atoms, and another division would give other shares.", "zero_of_the_shifts": "The blank only adds HfO₂ to HfO₂, which should shift nothing, yet its vacuum step lies 0.26 ± 0.05 V from that of the stack with no layer, for an unknown cause. So the zero of these shifts is unsure by about that much, and those from the blank were mostly more negative than the measured ones. This layer's mean shift is negative from the blank and positive from the stack with no layer, so the calculation doesn't show which way it moves a threshold.", "threshold_shift_of_all_cells_V": {"mean": -0.193, "standard_error": 0.068, "cells": 116, "mean_from_the_stack_with_no_layer": 0.072}, "r2SCAN": {"vacuum_step_hafnia_less_silica_eV": -1.134, "slab_gap_eV": 1.735, "highest_filled_state_shares": {"Si": 0.0, "O": 0.94, "Hf": 0.05, "Ti": 0.0, "U": 0.0}, "lowest_empty_state_shares": {"Si": 0.0, "O": 0.09, "Hf": 0.0, "Ti": 0.0, "U": 0.91}, "threshold_shift_V": -0.798, "largest_force_left_eV_per_angstrom": 0.297, "dopants": {"Ti": {"effective_coordination_number": 4.4, "oxygen_bond_angstrom": 1.866, "share_of_its_oxygens_on_Si": 0.25, "share_of_its_oxygens_on_Hf": 0.62}, "U": {"effective_coordination_number": 3.8, "oxygen_bond_angstrom": 1.929, "share_of_its_oxygens_on_Si": 0.24, "share_of_its_oxygens_on_Hf": 0.59}}, "Si_O_Si_bridges": 43, "oxygens_on_one_Si": 10, "O_O_bonds": 0}, "structure_from_the_learned_potentials": {"cell_angstrom": [10.5, 10.5, 30.0], "elements": "Si O O O O Si Si O O O Si O Si O O Si Si O Si Si O O O O O O O Si O O Si O O O O O O O Si O Si Si O O Si O Si O O O O Si O O O O Si O O O Si O O Si O O Si O O Si Si Si O Hf Hf O O O O O O O O Hf O Hf O O O O O Hf O Hf O Hf O O O O O Hf Hf O O Hf Hf O O O O O Hf Hf O O O O Hf Hf O O O O Hf Hf O O O O Hf Hf O O Hf Hf O Hf Hf O O O Hf O O Ti Ti O U O O O Ti U O O O O O U O O O O O U O O O Ti O O", "tags": "0000010110110111001010101011001011000011011001010110110111100001101001002212221211111122212121211221211122121112221111221221121112222221122122111111111111111111111111111111", "positions_angstrom": [[2.89, 8.423, 5.932], [7.888, 6.806, 6.28], [8.286, 2.009, 7.258], [9.665, 8.575, 5.784], [4.387, 8.602, 5.356], [7.33, 4.214, 12.455], [6.776, 9.222, 8.813], [4.157, 3.561, 9.928], [7.436, 0.518, 12.243], [8.072, 8.752, 7.949], [8.711, 1.441, 12.565], [9.831, 3.776, 9.957], [1.938, 3.24, 6.999], [7.159, 10.494, 9.691], [8.018, 5.473, 13.199], [8.849, 5.093, 10.03], [1.843, 8.073, 8.473], [3.144, 2.26, 6.519], [6.367, 0.166, 16.948], [1.388, 6.0, 6.473], [5.815, 1.873, 10.728], [4.971, 0.527, 5.766], [4.684, 4.725, 15.868], [1.742, 9.541, 5.574], [7.506, 4.505, 10.836], [8.966, 5.626, 8.468], [9.199, 6.368, 11.024], [2.589, 6.71, 14.022], [0.643, 9.047, 7.932], [0.4, 2.81, 6.694], [0.034, 2.316, 10.131], [2.182, 4.626, 6.236], [4.471, 7.068, 11.236], [4.944, 6.853, 17.361], [7.006, 9.18, 5.521], [5.868, 2.868, 6.211], [1.496, 6.551, 8.005], [10.315, 5.756, 6.176], [2.859, 6.877, 11.085], [6.311, 7.954, 9.676], [8.16, 8.385, 6.355], [6.38, 0.391, 11.06], [5.828, 4.099, 13.039], [10.125, 0.452, 6.304], [8.85, 5.644, 6.844], [1.555, 2.678, 10.761], [0.329, 9.528, 6.394], [2.23, 7.963, 10.03], [4.987, 1.571, 8.27], [9.815, 1.522, 11.354], [1.072, 6.721, 14.612], [9.874, 1.693, 7.276], [1.603, 4.824, 16.633], [9.45, 0.679, 13.77], [2.157, 7.042, 5.496], [6.995, 7.597, 12.115], [5.76, 8.042, 11.187], [2.447, 5.337, 10.656], [8.201, 2.922, 12.89], [5.635, 9.435, 7.686], [4.702, 1.822, 6.678], [6.578, 3.609, 8.572], [3.113, 8.473, 7.549], [8.421, 6.854, 12.427], [7.79, 0.211, 16.192], [1.97, 3.516, 8.584], [2.556, 3.815, 10.052], [10.328, 1.296, 8.76], [8.047, 4.34, 6.38], [5.421, 2.699, 9.38], [7.188, 3.207, 7.102], [5.518, 9.542, 6.073], [3.515, 2.054, 22.816], [0.015, 0.584, 24.209], [1.477, 1.663, 18.58], [7.011, 2.054, 22.821], [5.26, 4.541, 24.586], [5.266, 6.982, 24.637], [5.38, 5.872, 20.797], [5.267, 9.791, 24.582], [8.744, 3.431, 21.016], [3.514, 7.488, 15.086], [1.117, 1.062, 14.806], [3.587, 10.08, 20.483], [5.176, 8.67, 20.991], [10.39, 4.538, 20.427], [0.012, 4.582, 22.629], [0.009, 7.305, 22.824], [0.02, 9.833, 22.625], [8.842, 0.533, 20.306], [1.768, 9.788, 24.58], [5.338, 7.324, 19.397], [3.512, 4.582, 22.63], [3.551, 4.682, 20.568], [0.013, 2.056, 22.823], [10.3, 4.252, 17.061], [1.959, 8.633, 20.927], [3.513, 7.303, 22.826], [8.761, 4.541, 24.584], [3.705, 8.829, 18.871], [7.017, 7.301, 22.818], [9.691, 0.759, 15.978], [7.106, 4.685, 20.522], [2.21, 7.352, 17.426], [1.767, 1.73, 24.632], [3.516, 0.584, 24.207], [3.328, 5.482, 17.315], [8.759, 6.986, 24.644], [6.665, 0.394, 18.564], [9.622, 2.667, 16.14], [2.965, 10.054, 16.254], [3.519, 9.828, 22.626], [7.013, 5.835, 24.213], [8.761, 3.171, 23.111], [6.876, 3.173, 19.065], [0.033, 9.293, 15.35], [6.977, 5.999, 18.796], [3.416, 6.29, 19.325], [7.012, 0.586, 24.212], [8.763, 8.421, 23.109], [5.129, 3.365, 20.924], [1.761, 4.538, 24.585], [8.767, 9.794, 24.577], [1.582, 0.548, 20.29], [8.744, 7.249, 19.261], [1.762, 8.419, 23.108], [2.739, 10.221, 13.439], [0.054, 8.374, 19.088], [0.313, 3.24, 18.817], [5.261, 1.734, 24.639], [5.262, 3.174, 23.111], [5.266, 8.419, 23.11], [1.757, 6.98, 24.638], [7.014, 9.831, 22.628], [0.008, 5.834, 24.214], [7.11, 10.049, 20.456], [1.819, 3.595, 20.96], [1.764, 3.172, 23.109], [3.51, 5.833, 24.216], [8.784, 8.583, 21.006], [8.761, 1.734, 24.638], [7.014, 4.579, 22.63], [10.394, 9.895, 20.501], [0.163, 0.506, 17.744], [7.207, 4.185, 16.803], [3.77, 8.545, 16.713], [4.395, 4.023, 14.202], [0.13, 9.448, 11.747], [0.922, 10.123, 13.211], [2.368, 2.2, 16.854], [5.361, 0.693, 20.665], [8.633, 7.627, 17.073], [1.817, 7.546, 19.345], [5.282, 2.15, 18.91], [9.702, 5.494, 18.533], [9.289, 5.544, 15.734], [2.302, 7.362, 12.535], [3.775, 2.369, 14.329], [3.567, 1.151, 18.975], [9.942, 7.42, 15.575], [8.712, 5.93, 20.786], [9.276, 7.71, 13.471], [5.476, 9.349, 16.666], [3.85, 3.921, 18.635], [7.058, 8.457, 19.202], [6.837, 5.856, 16.366], [5.39, 9.641, 11.428], [6.715, 7.208, 15.222], [5.397, 1.503, 16.826], [2.83, 1.228, 15.473], [1.169, 6.133, 20.236], [3.116, 5.212, 13.681]]}, "structure_after_r2SCAN": {"cell_angstrom": [10.5, 10.5, 30.0], "elements": "Si O O O O Si Si O O O Si O Si O O Si Si O Si Si O O O O O O O Si O O Si O O O O O O O Si O Si Si O O Si O Si O O O O Si O O O O Si O O O Si O O Si O O Si O O Si Si Si O Hf Hf O O O O O O O O Hf O Hf O O O O O Hf O Hf O Hf O O O O O Hf Hf O O Hf Hf O O O O O Hf Hf O O O O Hf Hf O O O O Hf Hf O O O O Hf Hf O O Hf Hf O Hf Hf O O O Hf O O Ti Ti O U O O O Ti U O O O O O U O O O O O U O O O Ti O O", "tags": "0000010110110111001010101011001011000011011001010110110111100001101001002212221211111122212121211221211122121112221111221221121112222221122122111111111111111111111111111111", "positions_angstrom": [[2.89, 8.423, 5.932], [7.888, 6.806, 6.28], [8.286, 2.009, 7.258], [9.665, 8.575, 5.784], [4.387, 8.602, 5.356], [7.408, 4.019, 12.381], [6.776, 9.222, 8.813], [4.18, 3.554, 9.93], [7.5, 0.514, 12.221], [8.072, 8.752, 7.949], [8.846, 1.324, 12.559], [9.874, 3.726, 9.942], [1.938, 3.24, 6.999], [7.18, 10.485, 9.687], [7.865, 5.34, 13.21], [8.89, 5.036, 10.017], [1.843, 8.073, 8.473], [3.144, 2.26, 6.519], [6.508, -0.116, 16.659], [1.388, 6.0, 6.473], [5.831, 1.839, 10.712], [4.971, 0.527, 5.766], [4.827, 4.436, 15.536], [1.742, 9.541, 5.574], [7.562, 4.389, 10.792], [8.966, 5.626, 8.468], [9.214, 6.243, 11.091], [2.705, 6.449, 13.807], [0.643, 9.047, 7.932], [0.4, 2.81, 6.694], [0.093, 2.278, 10.134], [2.182, 4.626, 6.236], [4.522, 7.049, 11.213], [5.095, 6.522, 17.013], [7.006, 9.18, 5.521], [5.868, 2.868, 6.211], [1.496, 6.551, 8.005], [10.315, 5.756, 6.176], [2.917, 6.87, 11.007], [6.34, 7.945, 9.674], [8.16, 8.385, 6.355], [6.421, 0.374, 11.065], [5.898, 3.715, 12.844], [10.125, 0.452, 6.304], [8.85, 5.644, 6.844], [1.603, 2.681, 10.761], [0.329, 9.528, 6.394], [2.279, 7.996, 10.013], [4.987, 1.571, 8.27], [9.963, 1.39, 11.348], [1.215, 6.341, 14.435], [9.874, 1.693, 7.276], [1.78, 4.408, 16.254], [9.56, 0.47, 13.711], [2.157, 7.042, 5.496], [7.053, 7.551, 12.112], [5.818, 8.02, 11.194], [2.473, 5.36, 10.552], [8.427, 2.852, 12.848], [5.635, 9.435, 7.686], [4.702, 1.822, 6.678], [6.578, 3.609, 8.572], [3.113, 8.473, 7.549], [8.412, 6.72, 12.479], [7.97, -0.072, 15.997], [1.97, 3.516, 8.584], [2.583, 3.814, 10.034], [10.328, 1.296, 8.76], [8.047, 4.34, 6.38], [5.436, 2.685, 9.38], [7.188, 3.207, 7.102], [5.518, 9.542, 6.073], [3.623, 1.602, 22.421], [0.122, 0.131, 23.814], [1.637, 1.516, 18.665], [7.118, 1.601, 22.425], [5.367, 4.088, 24.19], [5.373, 6.53, 24.241], [5.463, 5.458, 20.408], [5.374, 9.338, 24.187], [8.835, 3.058, 20.615], [3.67, 7.148, 14.866], [1.226, 0.76, 14.712], [3.694, 9.675, 20.144], [5.281, 8.262, 20.612], [10.458, 4.233, 20.077], [0.119, 4.129, 22.233], [0.117, 6.852, 22.428], [0.128, 9.38, 22.229], [8.904, 0.184, 20.076], [1.875, 9.335, 24.184], [5.487, 6.942, 19.031], [3.62, 4.13, 22.235], [3.564, 4.397, 20.189], [0.12, 1.604, 22.427], [10.469, 3.919, 16.728], [2.105, 8.189, 20.512], [3.62, 6.85, 22.431], [8.868, 4.089, 24.189], [3.849, 8.475, 18.469], [7.125, 6.848, 22.422], [9.891, 0.406, 15.992], [7.202, 4.29, 20.136], [2.249, 6.965, 17.086], [1.874, 1.277, 24.237], [3.623, 0.131, 23.812], [3.462, 5.158, 16.949], [8.866, 6.533, 24.248], [6.768, 0.102, 18.275], [9.765, 2.298, 15.928], [3.105, 9.716, 15.936], [3.626, 9.375, 22.23], [7.121, 5.382, 23.818], [8.869, 2.719, 22.716], [6.937, 2.86, 18.635], [0.241, 9.016, 15.268], [7.14, 5.637, 18.43], [3.576, 5.978, 18.914], [7.119, 0.133, 23.816], [8.87, 7.968, 22.713], [5.227, 2.977, 20.53], [1.868, 4.085, 24.189], [8.874, 9.342, 24.181], [1.738, 0.156, 20.178], [8.839, 6.914, 18.908], [1.87, 7.966, 22.713], [2.798, 10.173, 13.083], [0.197, 7.937, 18.713], [0.272, 2.958, 18.508], [5.368, 1.282, 24.243], [5.37, 2.721, 22.716], [5.373, 7.967, 22.714], [1.864, 6.527, 24.243], [7.121, 9.378, 22.232], [0.116, 5.381, 23.819], [7.214, 9.674, 20.124], [1.964, 2.989, 20.476], [1.871, 2.719, 22.713], [3.618, 5.38, 23.82], [8.925, 8.208, 20.587], [8.868, 1.281, 24.243], [7.122, 4.126, 22.234], [10.496, 9.584, 20.013], [0.247, 0.202, 17.917], [7.381, 3.898, 16.34], [3.969, 8.258, 16.45], [4.42, 3.732, 13.921], [0.044, 9.18, 11.728], [0.993, 9.937, 13.04], [2.345, 1.814, 16.796], [5.458, 0.32, 20.356], [8.734, 7.397, 16.762], [1.924, 7.092, 19.006], [5.354, 1.81, 18.653], [10.033, 5.319, 18.168], [9.456, 5.284, 15.478], [2.333, 7.303, 12.459], [3.754, 2.121, 14.172], [3.65, 0.772, 18.732], [10.258, 7.115, 15.543], [8.834, 5.548, 20.398], [9.315, 7.433, 13.589], [5.639, 9.063, 16.346], [3.882, 3.575, 18.299], [7.156, 8.127, 18.817], [6.971, 5.563, 15.92], [5.452, 9.614, 11.453], [6.705, 7.006, 14.957], [5.476, 1.183, 16.542], [2.931, 0.959, 15.38], [1.557, 5.57, 20.048], [3.222, 4.99, 13.328]]}, "run_times": ["melt and quench of 2 cells with the learned potential PET-MAD, 64 runs (172 atoms): 2,239 to 7,518 s each on 4 vCPUs (AMD EPYC, Intel Xeon).", "r²SCAN relaxation, 127 runs (172 atoms): 419 to 7,161 s each on 16 vCPUs (AMD EPYC, Intel Xeon).", "HSE06 single point, 3 runs (172 atoms): 728 to 854 s each on 16 vCPUs (AMD EPYC)."]}